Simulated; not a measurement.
{"formula": "Co2(TeO3)F2", "space_group": "Pnma", "property": "Bader charges", "method": {"name": "r²SCAN+U (U = 2.3 eV on Co), with Bader's analysis of the density", "program": "our DFT code", "known_error": "In our tests on over 100 crystals, our DFT code's and VASP's mean charges of an element differed by 0.01 e in the median, and by about 0.3 e at most, in perchlorates, where our DFT code's match a calculation with all the electrons."}, "notes": ["A Bader charge is not an oxidation state: in a salt it's usually smaller, and in an alloy it also counts how the atoms share the space.", "Our own script averages the atoms' charges, and gives any maximum of the density on a bond between two like atoms of a non-metal or metalloid to those atoms.", "The values leave out spin–orbit coupling.", "The remaining notes are on the crystal's structure and ground state.", "In our tests on oxides, the gap in r²SCAN with a U missed measured ones by 0.5 eV on average, and was about as often too wide as too narrow.", "r²SCAN+U can choose the wrong magnetic order, or give one to a crystal that really has none."], "structure": {"cell": {"a": 7.444, "b": 10.227, "c": 5.291}, "sites": [["Co", "8d", 0.0866, 0.0666, 0.2422], ["Te", "4c", 0.3013, 0.25, 0.6817], ["O", "4c", 0.1467, 0.25, 0.3935], ["O", "8d", 0.0407, 0.6166, 0.0842], ["F", "8d", 0.1619, 0.5419, 0.5752]], "relaxed_in": "r²SCAN+U (U = 2.3 eV on Co)", "starting_structure": "a measured one from the Crystallography Open Database"}, "values": {"mean_charges_e": {"Co": 1.5, "Te": 2.38, "O": -1.25, "F": -0.81}, "mean_basin_volumes_Å3": {"Co": 9.4, "Te": 17.3, "O": 13.3, "F": 12.3}}, "ground_state": {"method": "r²SCAN+U", "program": "our DFT code", "energy_above_hull_meV_per_atom": 0, "magnetic_order": "antiferromagnetic"}, "run_times": {"this_property": ["Our DFT code, r²SCAN+U single point with Bader charges (32 atoms, 96 k-points, spin-polarised): 63 s on 16 vCPUs (AMD EPYC)."]}}